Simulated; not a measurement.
{"formula": "Mn2CrAl", "space_group": "P4/mmm", "property": "Bader charges", "method": {"name": "r²SCAN, with Bader's analysis of the density", "program": "our DFT code", "known_error": "In our tests on over 100 crystals, our DFT code's and VASP's mean charges of an element differed by 0.01 e in the median, and by about 0.3 e at most, in perchlorates, where our DFT code's match a calculation with all the electrons."}, "notes": ["A Bader charge is not an oxidation state: in a salt it's usually smaller, and in an alloy it also counts how the atoms share the space.", "Our own script averages the atoms' charges, and gives any maximum of the density on a bond between two like atoms of a non-metal or metalloid to those atoms.", "Electrons between the atoms, as in an electride, count as an atom's unless the density has a maximum there.", "The remaining notes are on the crystal's structure and ground state.", "r²SCAN puts the magnetic metals Cr, Fe and Co too low in energy beside many of their compounds, so one that has been made can seem unstable, most of all where that element is among its competing phases.", "r²SCAN can give a metal moments that are too large, or that the real one lacks, and can choose the wrong order.", "r²SCAN's large moments on Mn made several metals' volumes over 5% too large in our tests."], "structure": {"cell": {"a": 3.101, "c": 5.954}, "sites": [["Mn", "2g", 0, 0, 0.243], ["Cr", "1c", 0.5, 0.5, 0], ["Al", "1d", 0.5, 0.5, 0.5]], "relaxed_in": "r²SCAN", "starting_structure": "a calculated one from the Open Quantum Materials Database"}, "values": {"mean_charges_e": {"Mn": -0.23, "Cr": 0.17, "Al": 0.29}, "mean_basin_volumes_Å3": {"Mn": 15.1, "Cr": 13.5, "Al": 13.5}}, "ground_state": {"method": "r²SCAN", "program": "our DFT code", "energy_above_hull_meV_per_atom": 46, "magnetic_order": "ferrimagnetic"}, "notes_on_the_results": {"notes": ["The remaining notes are on the crystal's structure and ground state.", "The crystal lies 46 meV per atom above another structure of this formula, one from the Materials Project in space group Fm-3m."]}, "run_times": {"this_property": ["Our DFT code, r²SCAN single point with Bader charges (4 atoms, 3,600 k-points, spin-polarised): 68 s on 4 vCPUs (AMD EPYC)."]}}